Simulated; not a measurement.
{"formula": "Bi4Ti3O12", "space_group": "Pc", "property": "surface energy and band edges", "of": {"face": "(0 1 1)", "terminations": ["O, with Ti2O2 at 0.39 Å beneath it as cut", "2 O, with Bi2O2 at 0.26 Å beneath it as cut"]}, "method": {"name": "r²SCAN on a slab", "program": "dft"}, "notes": ["The slab's two sides differ, so its energy and stress are their means, and any pair of numbers is in the order of the terminations.", "The slab is bare and stoichiometric. A learned potential (PET-OMat) chose its cut.", "The values leave out spin–orbit coupling.", "The remaining notes are on the crystal's structure and ground state.", "With spin–orbit coupling a gap in r²SCAN is usually too narrow, so it needn't be nearer the real one than the gap without."], "caution": "Some of these results are doubtful; see the notes after them.", "structure": {"cell": {"a": 16.789, "b": 5.41, "c": 5.464, "beta": 99.33}, "sites": [["Bi", "2a", 0, 0.227, 0], ["Bi", "2a", 0.154, 0.2712, 0.5815], ["Bi", "2a", 0.4459, 0.2464, 0.7437], ["Bi", "2a", 0.7114, 0.25, 0.8803], ["Ti", "2a", 0.3225, 0.2508, 0.2317], ["Ti", "2a", 0.5814, 0.2524, 0.3573], ["Ti", "2a", 0.8346, 0.252, 0.49], ["O", "2a", 0.0782, 0.4896, 0.8176], ["O", "2a", 0.0784, 0.01, 0.3177], ["O", "2a", 0.2183, 0.3041, 0.1861], ["O", "2a", 0.3347, 0.0352, 0.5378], ["O", "2a", 0.3584, 0.4838, 1.0006], ["O", "2a", 0.4656, 0.1856, 0.348], ["O", "2a", 0.5661, 0.4633, 0.6677], ["O", "2a", 0.6004, 0.0267, 0.1244], ["O", "2a", 0.6983, 0.3229, 0.4671], ["O", "2a", 0.8001, 0.0282, 0.2177], ["O", "2a", 0.8276, 0.4515, 0.8026], ["O", "2a", 0.9397, 0.191, 0.5527]], "relaxed_in": "r²SCAN", "starting_structure": "a calculated one from the Materials Project", "slab": {"atoms": 190, "thickness_A": 19.1, "surface_cell": {"a": 7.69, "b": 16.79, "gamma": 96.6}}}, "values": {"mean_surface_energy_J_per_m2": null, "ionisation_energy_eV": null, "electron_affinity_eV": null}, "ground_state": {"method": "r²SCAN", "program": "dft", "energy_above_hull_meV_per_atom": 0, "magnetic_order": "none"}, "notes_on_the_results": {"notes": ["As cut, the slab has an electric field inside, from a polar cut or from charge that passes between its sides, and it wasn't relaxed. Another termination of this face needn't have one. Such a field tilts a slab's levels, and makes its energy depend on its thickness. So its figures are unreliable, and none is given as a value.", "The cut breaks 7.8 Bi–O (2.19 to 2.56 Å) and 4.7 Ti–O (1.83 to 1.95 Å) bonds per nm², besides 0.8 Bi–O (2.74 Å) contacts, for the two new faces together.", "The remaining notes are on the crystal's structure and ground state.", "The ground state's band edges weren't searched for again with spin–orbit coupling, so its gap with that may be too wide.", "Without spin–orbit coupling, a wide gap in r²SCAN of an oxide of Bi is typically within about 10% of the measured edge of absorption."], "on_the_method": {"known_error": "None applies, since it gives no value."}}, "run_times": {"this_property": ["The learned potential PET-OMat, first guess at the structure, which DFT may not use (38 atoms): 11 s on 4 vCPUs (Intel Xeon).", "The learned potential PET-OMat, screening and relaxations of candidate slabs, 7 runs: from 9 s (at most 128 atoms) to 9.6 min (at most 128 atoms, 12 faces) on 16 vCPUs (AMD EPYC), summing to 28 min.", "r²SCAN single point, 26 runs: from 18 s (76 atoms, 3 k-points, cell with vacuum) to 8.8 min (38 atoms, 520 k-points) on 16 vCPUs, summing to 69 min.", "r²SCAN single point (38 atoms, 27 k-points): 52 s on 4 vCPUs (AMD EPYC).", "r²SCAN single point, 4 runs (cell with vacuum): from 11 min (190 atoms, 32 k-points) to 15 min (228 atoms, 24 k-points) on 32 vCPUs (AMD EPYC), summing to 52 min.", "r²SCAN relaxation in a fixed cell, 6 runs (3 k-points, cell with vacuum): from 53 s (76 atoms, 10 steps) to 6.4 min (228 atoms, 10 steps) on 16 vCPUs (AMD EPYC), summing to 14 min.", "r²SCAN single point with band energies, 4 runs: from 23 s (38 atoms, 30 k-points, bands at 1 k-point) to 7.4 min (228 atoms, 3 k-points, bands at 11 k-points, cell with vacuum) on 16 vCPUs (AMD EPYC), summing to 15 min.", "r²SCAN single point with band energies (38 atoms, 18 k-points, bands at 1 k-point): 35 s on 4 vCPUs (AMD EPYC).", "HSE06 single point with band energies (38 atoms, 30 k-points, bands at 4 k-points): 99 s on 32 vCPUs (AMD EPYC).", "HSE06 single point, 2 runs (76 atoms, 3 k-points, cell with vacuum): 26 to 28 min each on 16 vCPUs (AMD EPYC).", "Together these used 77 vCPU-hours.", "These runs were for 10 cuts of its faces together."]}}